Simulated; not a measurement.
{"formula": "Sc4C3", "space_group": "I-43d", "property": "barrier to an ion's migration", "of": {"ion": "C", "charge": -4, "mechanism": "vacancy", "path": "the easiest"}, "method": {"name": "r²SCAN in a supercell, on paths from nudged elastic bands in the learned potential PET-OMat", "program": "The DFT code, with UPET 0.3.1 and ASE 3.30 for the paths", "known_error": "Ions with a charge of over 2, whose supercells err more, weren't tested against measurements, but plain r²SCAN missed 15 measured barriers of other vacancies by 0.12 eV on average."}, "notes": ["Within one search, any second potential only recalculates the energies, with no atom moved, and its figures aren't given here.", "The remaining notes are on the crystal's structure and ground state.", "In an intermetallic compound, boride, carbide or silicide of a transition metal, the gap in r²SCAN can be too wide as well as too narrow."], "caution": "Some of these results are doubtful; see the notes after them.", "values": {"barrier_eV": null}, "structure": {"cell": {"a": 7.203}, "sites": [["Sc", "16c", 0.0491, 0.0491, 0.0491], ["C", "12a", 0.375, 0, 0.25]], "relaxed_in": "r²SCAN", "starting_structure": "a calculated one from the Materials Project"}, "ground_state": {"method": "r²SCAN", "program": "dft", "energy_above_hull_meV_per_atom": 0, "magnetic_order": "none"}, "notes_on_the_results": {"notes": ["No barrier is given, since with the charge of C as a simple ion, the vacancy's supercell has no gap left, so either that isn't its charge or the supercell is too small.", "The search ran in the learned potential PET-OMat, in a supercell of 56 atoms that repeats every 10.2 Å, with the crystal's lattice held. The vacancy is made by removing C⁴⁻, against a uniform background charge. A real vacancy may take a lower charge than that.", "Energies are counted from the vacancy's lowest form, and the potential's values, in the same supercell, are in brackets. Those come from structures that the potential relaxed and DFT didn't. The hop calculated in r²SCAN is one of 3.37 Å, with its saddle at 2.56 eV (3.16).", "The potential's own energies, on structures that it relaxed and DFT didn't, give 3.16 eV in this supercell. Taken as they stand, DFT's give a path in all three directions at 2.56 eV. That figure fails a check, so it may be far off, and doesn't count as a value."]}, "run_times": {"this_property": ["The learned potential PET-MAD, relaxations and nudged elastic bands for a vacancy's hops (55 atoms, at least 1 path, minima and saddles relaxed again with 223 atoms): 6.4 min on 16 vCPUs (Intel Xeon).", "The learned potential PET-OMat, relaxations and nudged elastic bands for a vacancy's hops (55 atoms, at least 2 paths, minima and saddles relaxed again with 223 atoms): 6.9 min on 16 vCPUs (AMD EPYC).", "The learned potential PET-OMat, finite-difference Hessian to precondition DFT's steps, 2 runs (55 atoms): 22 to 24 s each on 4 vCPUs (Intel Xeon).", "r²SCAN single point, 2 runs (55 atoms, 2×2×2 k-mesh, charged cell): 23 to 26 s each on 4 vCPUs (AMD EPYC).", "r²SCAN single point, 4 runs (55 atoms, 2×2×2 k-mesh, charged cell): 12 to 31 s each on 16 vCPUs (AMD EPYC), summing to 77 s.", "Together these used 4.0 vCPU-hours."]}}